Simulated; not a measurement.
{"formula": "Y7Au2Te2", "space_group": "Imm2", "property": "relaxed structure and formation energy", "method": {"name": "r²SCAN", "program": "our DFT code", "known_error": "On alloys and other crystals with few anions or none in our tests, it missed measured formation enthalpies by 0.05 eV per atom and volumes by 1.5% on average. Its competing phases and elements may have used any of our builds. Put on one zero, their energies agreed within 0.13 meV per atom in nine of ten, but about one magnetic run in fifty ended in another state."}, "notes": ["A learned potential took the relaxation's first steps, and DFT finished it. No distortion of lower symmetry was looked for, except any that an order of spins or orbitals brings, so the crystal may be unstable against one.", "The values with spin–orbit coupling rest on a further run, with no atom moved and the spins started along c. All the others leave it out. In our tests on six compounds, our DFT code and VASP differed by 0.01 eV per atom on average in the coupling's effect on the formation energy.", "The hull is built from a list of measured and predicted phases of these elements, in the same method. Most of those were relaxed by a learned potential and then loosely by DFT, which in a few left the potential's cell as it was.", "In our tests the cohesive energies of 22 transition metals missed by 0.4 eV per atom on average, and a compound carries its elements' errors in proportion.", "The states at the Fermi level are averaged over about 0.1 eV.", "A label such as Y1 counts that element's sites, in the structure's order.", "The formation energy is relative to hcp Y (ferromagnetic in r²SCAN, unlike the real metal; the moments lower that metal by about 40 meV per Y atom), fcc Au and trigonal Te.", "The relaxed crystal is itself among the listed phases, one from the Materials Project."], "caution": "Some of these results are doubtful; see the notes after them.", "structure": {"cell": {"a": 4.055, "b": 15.596, "c": 9.824}, "sites": [["Y", "2a", 0, 0, 0], ["Y", "4d", 0, 0.1252, 0.4123], ["Y", "4d", 0, 0.3153, 0.6193], ["Y", "4d", 0, 0.3589, 0.261], ["Au", "4d", 0, 0.2383, 0.9219], ["Te", "2a", 0, 0, 0.6624], ["Te", "2b", 0, 0.5, 0.7567]], "relaxed_in": "r²SCAN", "before_relaxation": {"source": "a calculated one from the Materials Cloud three-dimensional crystals database, as copied in the data set Massive Atomic Diversity", "space_group": "Imm2", "cell": {"a": 4, "b": 15.453, "c": 9.609}, "sites": [["Y", "2a", 0, 0, 0], ["Y", "4d", 0, 0.1252, 0.413], ["Y", "4d", 0, 0.3163, 0.6214], ["Y", "4d", 0, 0.3599, 0.2588], ["Au", "4d", 0, 0.2372, 0.923], ["Te", "2a", 0, 0, 0.6623], ["Te", "2b", 0, 0.5, 0.7583]]}}, "values": {"formation_energy_eV_per_atom": -0.968, "energy_above_hull_meV_per_atom": 0, "cohesive_energy_eV_per_atom": 4.63, "band_gap_eV": 0.0, "states_at_fermi_level_per_eV_per_atom": 0.66, "unenhanced_sommerfeld_coefficient_mJ_per_K2_per_mol_of_atoms": 1.56, "density_g_per_cm3": 6.8, "volume_Å3_per_atom": 28.24, "magnetic_order": "ferromagnetic", "kind_of_order_is_decided_in_this_method": false, "net_moment_μB_per_formula_unit": 1.66, "formation_energy_with_spin_orbit_eV_per_atom": -0.984, "band_gap_with_spin_orbit_eV": 0.0, "states_at_fermi_level_with_spin_orbit_per_eV_per_atom": 0.66, "dimensions_of_bonding": 3, "is_polar": true, "nearest_neighbours_Å": {"Y–Au": 2.93, "Y–Te": 3.14}, "neighbours": {"Y1": "3 Te (2 at 3.24 and 1 at 3.32 Å), 10 Y (4 at 3.71, 4 at 3.80 and 2 at 4.06 Å) and 2 Au at 3.79 Å", "Y2": "2 Au at 2.94 Å, 3 Te (1 at 3.14 and 2 at 3.20 Å) and 3 Y (1 at 3.60 and 2 at 3.64 Å)", "Y3": "3 Au (2 at 2.93 and 1 at 3.21 Å), 1 Te at 3.18 Å and 8 Y at 3.59 to 3.71 Å", "Y4": "3 Au (2 at 2.98 and 1 at 3.83 Å), 2 Te at 3.14 Å and 5 Y (1 at 3.59, 2 at 3.66 and 2 at 3.80 Å)", "Au": "9 Y (7 at 2.93 to 3.21 and 2 at 3.79 to 3.83 Å)", "Te1": "7 Y (6 at 3.14 and 1 at 3.32 Å)", "Te2": "8 Y (2 at 3.18, 4 at 3.20 and 2 at 3.24 Å)"}, "lowest_mixture_of_other_formulas": [{"formula": "Y6AuTe2", "space_group": "Pnma", "share_of_atoms": 0.477, "formation_energy_eV_per_atom": -0.947, "structure_is_by_analogy": true}, {"formula": "Y2Au", "space_group": "Pnma", "share_of_atoms": 0.341, "formation_energy_eV_per_atom": -0.709, "structure_is_from": "the Materials Project"}, {"formula": "Y6AuTe5", "space_group": "C2/m", "share_of_atoms": 0.182, "formation_energy_eV_per_atom": -1.492, "structure_is_from": "Alexandria"}], "energy_above_that_mixture_meV_per_atom": -3}, "notes_on_the_results": {"notes": ["Through its 1 to 3 Te, each Y shares a face with 0 to 1 Y, edges with 0 to 2 Y, and corners with 7 to 16 Y (Y–Te–Y 70 to 144°). That count leaves out Au.", "Learned potentials relaxed some other structures of this formula and put them higher, and DFT didn't calculate them, so one may still be lower. The nearest is in space group C2/m, and is estimated to lie about 10 meV per atom higher.", "The magnetic order is undecided, since a rougher run with opposed spins, which are slight within the atomic spheres, ended near or below parallel spins and wasn't followed up. DFT often gives a metal weak moments that the real one lacks, so this one's may not be real."]}, "run_times": {"relaxation_and_ground_state": ["Our DFT code, r²SCAN single point, 5 runs (11 atoms): from 18 s (135 k-points, light settings) to 65 s (135 k-points, spin-polarised, light settings) on 4 vCPUs (AMD EPYC), summing to 4.0 min.", "Our DFT code, r²SCAN single point, 9 runs (spin-polarised): from 18 s (11 atoms, 144 k-points, light settings) to 3.8 min (22 atoms, 80 k-points, light settings) on 16 vCPUs (AMD EPYC), summing to 13 min.", "Our DFT code, r²SCAN relaxation, 2 runs (11 atoms, 135 k-points, 5 steps): 18 s and 65 s (spin-polarised) on 16 vCPUs (AMD EPYC).", "Our DFT code, r²SCAN single point with band energies (11 atoms, 288 k-points, bands at 160 k-points, spin-polarised): 81 s on 16 vCPUs (AMD EPYC).", "Our DFT code, r²SCAN single point with density of states (11 atoms, 81 k-points, 648-point k-mesh for the density of states, spin-polarised): 57 s on 16 vCPUs (AMD EPYC).", "Our DFT code, r²SCAN+SOC single point with density of states (11 atoms, 81 k-points, 648-point k-mesh for the density of states): 12 min on 16 vCPUs (AMD EPYC).", "Together these used 7.7 vCPU-hours."]}}